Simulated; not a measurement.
{"formula": "GeSiAsP", "space_group": "P3m1", "property": "electric field gradients and quadrupole couplings", "method": {"name": "r²SCAN+rVV10", "program": "dft", "known_error": "In our tests on 74 crystals, 83 quadrupole couplings of various elements lay typically 10% from the measured ones, and within 25% four times in five, though small ones can be far off."}, "notes": ["The gradients are for atoms at rest. Vzz is the tensor's principal value of largest size. A coupling is the size of eQVzz/h, for the isotope's tabulated quadrupole moment Q (Stone, IAEA, INDC(NDS)-0833, 2021)."], "caution": "The crystal's structure or ground state is in some doubt; see the notes after the results.", "values": {"sites": {"Ge": {"Vzz_1e21_V_per_m2": -3.62, "asymmetry": 0.0, "isotope": "73Ge", "quadrupole_coupling_size_MHz": 17.2, "highest_NQR_line_MHz": 2.86}, "Si": {"Vzz_1e21_V_per_m2": -1.22, "asymmetry": 0.0}, "As": {"Vzz_1e21_V_per_m2": -7.55, "asymmetry": 0.0, "Vzz_axis": "along c", "isotope": "75As", "quadrupole_coupling_size_MHz": 56.8, "highest_NQR_line_MHz": 28.4}, "P": {"Vzz_1e21_V_per_m2": -6.7, "asymmetry": 0.0}}}, "structure": {"cell": {"a": 3.648, "c": 7.765}, "sites": [["Ge", "1a", 0, 0, 0], ["Si", "1a", 0, 0, 0.3059], ["As", "1b", "1/3", "2/3", 0.8506], ["P", "1c", "2/3", "1/3", 0.4272]], "relaxed_in": "r²SCAN+rVV10", "starting_structure": "a calculated one from the Alexandria database"}, "ground_state": {"method": "r²SCAN+rVV10", "program": "dft", "energy_above_hull_meV_per_atom": 53, "magnetic_order": "none"}, "notes_on_the_results": {"notes": ["By Löwdin's projections, As's p orbital along the axis of Vzz holds 1.30 electrons, and the two across it 1.04 each on average. These counts move charge from anions to cations, so they compare only between sites with like neighbours, and to about 0.03 electron. In our tests such counts followed large changes of a gradient, but not always those of about 10%.", "The remaining notes are on the crystal's structure and ground state.", "In r²SCAN+rVV10, a gap as narrow as this crystal's is often half the real one, or less."]}, "run_times": {"this_property": ["r²SCAN+rVV10 single point with electric field gradients (4 atoms, 500 k-points): 9 s on 4 vCPUs (AMD EPYC).", "r²SCAN+rVV10 single point (4 atoms, 500 k-points): 10 s on 4 vCPUs (AMD EPYC).", "Together these used 76 vCPU-seconds."]}}